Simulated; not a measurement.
{"step": "NHNH* → NHN* + H*", "face": "β-Mo₂N(001)", "about": "Part of a network of reactions for the thermal atomic layer deposition of Mo2N on itself. The slab was cut from the crystal at rev-vdW-DF2's lattice (a = 4.244, c = 7.987 Å), and is 10.3 Å thick, with its lowest 67% of atoms held and Mo and N outermost. In rev-vdW-DF2 it had the lowest surface energy of 12 endings with the film's own formula, of 8 low-index faces that aren't polar, each in its smallest cell. In rev-vdW-DF2's tests of this slab with Cl, CO and an adatom, a finer k-mesh than the energies' moved an energy of adsorption by up to 0.03 eV (1.3%), a wider cell (where the site was the same) by 0.01 eV (0.4%), and more held layers by 0.01 eV (0.6%), where the percentages are of those energies' mean size. In rev-vdW-DF2 3.5% of the bulk crystal's phonon modes are imaginary, down to 125i cm⁻¹, so it may distort, though this slab didn't. By that functional's static energies this ending would take up more N wherever the film is stable, so a lone fragment here binds to a face that would probably be partly covered. Vibrations are taken on a rigid slab, so by the reduced mass the stretch of a bond to one of its N, other than H's, can be a quarter or more too low. The film is taken to be this form of the crystal, though it may grow in another, or be amorphous.", "method": "Plane-wave PAW DFT in our DFT code. rev-vdW-DF2 made the structures and vibrations, from starts that learned potentials proposed, and r²SCAN+rVV10, optB88-vdW and RPBE are single points on those structures. optB88-vdW is close kin to rev-vdW-DF2, so their agreement shows little, and RPBE has no dispersion, so it binds large fragments too weakly. A star marks what is adsorbed. Each fragment is alone in its cell on a clean face, where a film that grows is crowded and rough. Energies are electronic, with no zero-point energy unless they say so. The slab is Mo72N36, with its lowest 72 atoms held, in a cell of 1.08 nm² by 25 Å, with a dipole correction. Its k-mesh is 2×2 shifted for structures and 3×3 shifted for energies, which are extrapolated from a Gaussian smearing of 0.2 eV. Each energy had a search for lower electronic states. rev-vdW-DF2's also tested for a magnet, and the other methods have spin only where it found one. Wavenumbers are with the slab held still, so by the reduced mass the stretch of a bond to one of its atoms is too low, by up to about half where that atom is much the lighter. Reactants and products are each at their lowest found, and apart, from runs that aren't among those timed here. Free molecules and solids were relaxed in rev-vdW-DF2 too, in cells and meshes of their own, and each method has one cutoff for them and the slab. Atoms count as bonded within 1.22 times the sum of their covalent radii plus 0.1 Å, and hollows of different stacking aren't told apart.", "search": "The learned potential PET-MAD began 18 scans and 40 guesses with the bonds half made, and refined the lowest, which it also tried at 24 other places. Another learned potential climbed from 32 copies of the lowest tops. DFT tried 2 of the lowest paths, and a lower one may exist. Moves between sites and conformers are taken to be faster than the step. One calculator jumped between all these structures, which is the likely cause of any warning on its trajectory's energy.", "known_errors": ["Against 15 barriers of small molecules on Ru, Rh, Ir and NiAl, derived from measurements (three are those of functionals that match molecular beams, one of them RPBE), the mean absolute error was 0.41 eV (46% of the mean size) in rev-vdW-DF2, 0.50 (55%) in r²SCAN+rVV10, 0.35 (39%) in optB88-vdW and 0.16 (18%) in RPBE. On average rev-vdW-DF2 put the 7 from the gas 0.56 eV (77%) too low, the 5 splittings on the surface 0.29 eV (31%) too low and the 3 recombinations 0.28 eV (22%) too high. In rev-vdW-DF2, 29 differences between them of over 0.2 eV (0.87 on average) were 58% off, and 86% had the right sign. So rev-vdW-DF2 missed our pass mark (0.2 eV and 25%, with differences under 50% off and 85% right in sign). RPBE met it. Trends between faces are barely tested. No measured case had a halogen, a precursor or a large ligand, or was on Mo or a silicide.", "A random 162 steps were searched again on PET-MAD alone, about three times as hard and from another seed. In rev-vdW-DF2 its top was over 0.1 eV lower (about 14% of a typical barrier) in 24, and that much higher in 11. Only 10 of the lower ones were converged saddles that lead to the products, and those were at most 0.5 eV lower.", "As a test of the program alone, VASP made r²SCAN+rVV10 single points on the same structures for 1099 steps of smaller fragments without spin. Its barriers differed from our DFT code's by a mean 0.004 eV (0.6% of their mean size), and by at most 0.03."], "outcome": "The top is a saddle that was converged on DFT's forces, with a negative curvature along its mode. DFT relaxations from its two sides gave the structures before and after it. Those could stop at 0.05 eV/Å, so either may be a shelf and no true minimum.", "top_above_the_reactants_eV": {"rev-vdW-DF2": 1.09, "r²SCAN+rVV10": 1.14, "optB88-vdW": 1.12, "RPBE": 1.11, "range": "0.05 eV, 4% of their mean size (0.05 eV without RPBE)"}, "top_above_the_free_molecule_eV": {"rev-vdW-DF2": -2.53, "r²SCAN+rVV10": -2.67, "optB88-vdW": -2.46, "RPBE": -1.43, "range": "1.24 eV, 55% of their mean size (0.21 eV without RPBE)", "signs": "agree"}, "reaction_energy_eV": {"rev-vdW-DF2": -0.09, "r²SCAN+rVV10": -0.05, "optB88-vdW": -0.03, "RPBE": -0.03, "range": "0.06 eV, of values near zero (0.06 eV without RPBE)", "signs": "too near zero to tell"}, "rates": {"about": "By transition-state theory, at kT/h over the highest in free energy of the top and the two sides, with no tunnelling, diffusion or count of equivalent paths. Where two fragments meet, a constant is per site, and is to be multiplied by both coverages. The adsorbate's atoms vibrate harmonically on a rigid slab, with imaginary modes and those under 50 cm⁻¹ raised to that, which understates the entropy of what is loosely bound.", "°C": [200, 300, 400], "forward": {"rev-vdW-DF2_zero_point_change_to_the_top_eV": -0.18, "rev-vdW-DF2_prefactor_over_the_top_at_300_°C_per_s": "1.1e+13", "log10_rate_constant_per_s": {"rev-vdW-DF2": [3.2, 5.0, 6.3], "r²SCAN+rVV10": [2.7, 4.6, 5.9], "optB88-vdW": [3.0, 4.8, 6.1], "RPBE": [3.0, 4.8, 6.1], "range": [0.5, 0.4, 0.4], "range_without_RPBE": [0.5, 0.4, 0.4]}}, "backward": {"rev-vdW-DF2_zero_point_change_to_the_top_eV": 0.02, "rev-vdW-DF2_prefactor_over_the_top_at_300_°C_per_s": "9.5e+12", "log10_rate_constant_per_s": {"rev-vdW-DF2": [0.2, 2.5, 4.1], "r²SCAN+rVV10": [0.0, 2.3, 3.9], "optB88-vdW": [0.5, 2.7, 4.3], "RPBE": [0.6, 2.8, 4.3], "range": [0.6, 0.5, 0.4], "range_without_RPBE": [0.5, 0.4, 0.4]}}, "from_the_gas": {"about": "Of an ideal gas that is trapped at every collision, and then either leaves or takes this step, on 15 sites a nm².", "collisions_per_site_and_s_at_10_Pa": [15000.0, 13000.0, 12000.0], "log10_chance_per_collision": {"rev-vdW-DF2": [0.0, 0.0, 0.0], "r²SCAN+rVV10": [0.0, 0.0, 0.0], "optB88-vdW": [0.0, 0.0, 0.0], "RPBE": [0.0, 0.0, 0.0], "range": [0.0, 0.0, 0.0], "range_without_RPBE": [0.0, 0.0, 0.0]}}}, "in_rev-vdW-DF2": {"apart": {"NHNH*": "N to 2 Mo (×2)", "H*": "H to 4 Mo", "NHN*": "N to 2 Mo (×2)"}, "along_the_path": {"before": {"eV_against_the_top_on_the_structures_mesh": -1.09, "parting_N3–H4_Å": 1.03, "bonded": "N to 2 Mo (×2)"}, "top": {"eV_against_the_top_on_the_structures_mesh": 0.0, "parting_N3–H4_Å": 1.53, "bonded": "N to 2 Mo (×2); H to 1 Mo"}, "after": {"eV_against_the_top_on_the_structures_mesh": -1.17, "parting_N3–H4_Å": 3.77, "bonded": "N to 2 Mo (×2); H to 3 Mo"}}, "at_the_top": {"bonds_to_the_slab_Å": {"N1–Mo(s)": [2.19, 2.19], "N3–Mo(s)": [2.01, 2.3], "H4–Mo(s)": [1.79]}, "own_bonds_Å": {"N1–H2": 1.03, "N1–N3": 1.4}, "bader_charge_e": -1.11, "bader_charges_e": {"N1": -0.78, "H2": 0.37, "N3": -0.64, "H4": -0.06}, "work_function_eV": {"clean": 4.15, "with_it": 4.09}, "d_band_centre_of_the_bonded_atoms_when_clean_eV": -0.3, "largest_move_of_a_slab_atom_Å": 0.14, "wavenumbers_cm-1": "1135i 270 311 412 435 490 617 780 974 1218 1534 3291", "structure_Å": "N1 0.00 0.00 1.23; H2 -0.35 0.00 2.20; N3 1.39 -0.13 1.19; H4 2.15 1.16 1.51; Mo(s) -0.73 -1.36 -0.31; Mo(s) -0.71 1.47 -0.23; Mo(s) 2.19 1.48 -0.25; Mo(s) 2.15 -1.35 -0.21"}}, "notes": ["No barrier was sought between the gas and its adsorbed state."], "run_times": ["a search for a fragment's poses with the learned potential PET-MAD (112 atoms): 166 s on 16 vCPUs (AMD EPYC).", "a search for a step's saddles with the learned potential PET-MAD (112 atoms): 693 s on 16 vCPUs (Intel Xeon).", "rev-vdW-DF2 search for a saddle and its ends in our DFT code, with the learned potential PET-MAD choosing the steps (112 atoms): 895 s on 16 vCPUs (AMD EPYC).", "rev-vdW-DF2 relaxation of a slab in our DFT code (108 atoms): 56 s on 16 vCPUs (AMD EPYC).", "rev-vdW-DF2 single point on a slab in our DFT code, with a search for lower electronic states, 3 runs (108 to 112 atoms): 35 to 628 s each on 16 vCPUs (AMD EPYC, Intel Xeon).", "r²SCAN+rVV10 single point on a slab in our DFT code, with a search for lower electronic states, 2 runs (108 to 112 atoms): 332 to 790 s each on 16 vCPUs (Intel Xeon).", "optB88-vdW single point on a slab in our DFT code, with a search for lower electronic states, 2 runs (108 to 112 atoms): 75 to 247 s each on 16 vCPUs (AMD EPYC, Intel Xeon).", "RPBE single point on a slab in our DFT code, with a search for lower electronic states, 2 runs (108 to 112 atoms): 42 to 180 s each on 16 vCPUs (AMD EPYC, Intel Xeon).", "searches for saddles and their ends with a learned potential, and not DFT (112 atoms): 9 s on one shared H100.", "rev-vdW-DF2 force constants of an adsorbate by finite differences in our DFT code (112 atoms): 362 s on 16 vCPUs (AMD EPYC)."]}